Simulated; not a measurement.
{"material": "amorphous SiO₂/largely crystalline HfO₂ with an oxide layer of Mg, at 10.9×10¹⁴ cations/cm²", "family": "thinner and thicker dipole layers between amorphous silica and largely crystalline hafnia", "design": {"dopant": "Mg", "codopant": null, "share": 50, "cations": 12}, "added_cations_1e14_per_cm2": {"Mg": 10.88}, "method": "Learned potentials made this structure. NEP89 quenched the two films, and PET-MAD relaxed them, and then, with every mass set to 25 u, melted the middle of the stack at 5000 K, held it at 3200 K for 4.5 ps, cooled it to 1400 K in 9 ps and then to 100 K, and relaxed it. r²SCAN at 500 eV (PAW, Γ point, dipole correction) then relaxed it for up to 12 steps, towards 0.12 eV/Å. Atoms tagged 0 stayed where the potentials put them, and those tagged 2 moved as one body. The undoped stacks' and crystalline oxides' values were calculated beforehand in the DFT code, with the same PAW files. A threshold shift is the vacuum step of a blank, which is the same stack with a layer of HfO₂, less this stack's. The blank's layer has as many cations as this one. What HSE06 adds to the blank is taken from a blank with eight. No cell was tested for whether bonds still join the silica to the hafnia.", "check_against_measurements": "At this dose the method failed its check. With La, Al and Y, mean shifts from the blank were 0.37 V off, where predicting no shift gives 0.29, though the three came out in the measured order. From the stack with no layer, which wasn't the check's zero, they were 0.20 V off. The measured values were interpolated or scaled from other doses, and the other elements and quantities are unchecked at this one. Measured with Mg alone, in other stacks: −0.2 V (Ritzenthaler et al., ICICDT 2015) and −0.5 V (Sato et al., VLSI Symposium 2008), both at unknown doses.", "limits": "There is no silicon channel, gate metal or fixed charge, and the layer was put at the interface by hand. The potentials have no explicit long-range electrostatics. PET-MAD's energies favour large dipoles more than r²SCAN's do, so it probably exaggerates differences between layers. The slab's free faces can set its gap. The melt's height is fixed by an assumed volume for each oxide, which the added thickness mostly repeats.", "note": "This is one small glass. Its step scatters from glass to glass by 0.6 to 1.2 V, depending on the layer, so only the mean of many is a prediction. A state's shares are as the DFT code divides it among the atoms, and another division would give other shares.", "zero_of_the_shifts": "The blank only adds HfO₂ to HfO₂, which should shift nothing, yet its vacuum step lies 0.41 ± 0.05 V from that of the stack with no layer, for an unknown cause. So the zero of these shifts is unsure by about that much, and those from the blank were mostly more negative than the measured ones.", "threshold_shift_of_all_cells_V": {"mean": -0.498, "standard_error": 0.091, "cells": 128, "mean_from_the_stack_with_no_layer": -0.088}, "r2SCAN": {"vacuum_step_hafnia_less_silica_eV": -0.519, "slab_gap_eV": 3.714, "highest_filled_state_shares": {"O": 0.95, "Si": 0.0, "Hf": 0.04, "Mg": 0.01}, "lowest_empty_state_shares": {"O": 0.48, "Si": 0.04, "Hf": 0.43, "Mg": 0.05}, "threshold_shift_V": -0.624, "largest_force_left_eV_per_angstrom": 0.115, "dopants": {"Mg": {"effective_coordination_number": 4.37, "oxygen_bond_angstrom": 2.027, "share_of_its_oxygens_on_Si": 0.55, "share_of_its_oxygens_on_Hf": 0.65}}, "Si_O_Si_bridges": 37, "oxygens_on_one_Si": 22, "O_O_bonds": 0}, "structure_from_the_learned_potentials": {"cell_angstrom": [10.5, 10.5, 29.0], "elements": "O O O O O O Si O Si Si Si O O O O O Si Si Si O O O O O O Si Si Si O O O Si O O O O Si O O O O Si O O O O Si Si O O Si Si O O Si O O O O O Si Si Si Si O O O Si O O O Si O O Hf O O Hf O Hf O O O Hf O Hf O O O O Hf O Hf Hf Hf Hf O O O O O O Hf O O O Hf O Hf O O O O Hf O O Hf Hf O O O Hf O O Hf O Hf O O O Hf Hf O O O Hf Hf O O O O Hf O O O Mg Mg O O O Mg O Mg Mg Mg O O Mg O Mg O Mg Mg Mg O O O Mg", "tags": "101110011011010001010010011000100001011110010000100011110011111001010101211122122221221112212111211211222111121122221212211221122111221221112221111111111111111111111111", "positions_angstrom": [[7.94, 2.662, 9.979], [5.072, 6.774, 6.562], [6.482, 4.836, 9.403], [7.228, 1.481, 15.704], [7.119, 7.749, 11.205], [7.881, 7.636, 6.225], [1.552, 8.604, 6.567], [3.607, 3.084, 18.186], [4.895, 5.341, 9.52], [4.148, 9.952, 6.4], [4.857, 10.433, 11.327], [4.927, 6.878, 10.018], [2.979, 3.093, 6.469], [3.096, 3.921, 12.935], [3.766, 5.393, 8.292], [9.77, 1.144, 8.656], [4.413, 2.364, 6.7], [4.294, 6.498, 16.546], [8.202, 1.289, 9.06], [4.197, 4.594, 10.79], [1.189, 4.68, 8.051], [5.832, 3.13, 6.392], [1.238, 8.361, 11.966], [2.469, 7.542, 7.432], [9.342, 5.638, 5.503], [0.998, 6.77, 11.672], [1.93, 3.604, 13.986], [9.357, 4.074, 5.95], [6.7, 7.83, 8.416], [0.802, 9.751, 7.431], [1.043, 6.44, 10.088], [0.252, 5.694, 8.912], [4.373, 0.968, 5.852], [9.897, 6.681, 7.911], [2.63, 5.498, 5.968], [7.731, 4.522, 11.736], [3.447, 0.871, 8.854], [8.668, 2.082, 13.496], [0.523, 9.928, 10.078], [3.034, 7.044, 15.652], [0.411, 3.686, 13.505], [7.42, 2.819, 6.672], [1.883, 1.278, 8.67], [2.454, 6.287, 12.254], [0.444, 3.66, 5.862], [4.423, 2.023, 8.289], [1.805, 4.212, 6.594], [0.62, 0.262, 8.67], [5.404, 9.37, 10.232], [3.784, 10.035, 7.992], [9.432, 7.019, 6.371], [6.34, 7.835, 6.839], [6.162, 0.663, 11.957], [9.43, 4.929, 9.685], [6.118, 7.967, 9.933], [10.176, 6.324, 12.461], [8.34, 2.939, 5.264], [7.462, 1.465, 7.606], [0.717, 6.4, 18.169], [3.779, 0.796, 10.447], [3.734, 5.217, 12.223], [7.959, 4.308, 10.1], [1.772, 8.17, 15.592], [3.541, 6.37, 7.017], [8.438, 3.956, 7.348], [7.841, 10.481, 9.817], [2.795, 9.296, 5.694], [8.524, 2.281, 15.138], [5.598, 9.187, 6.274], [9.383, 9.324, 12.304], [0.24, 7.899, 5.828], [0.372, 9.722, 11.665], [7.823, 3.091, 21.718], [4.81, 6.222, 12.907], [2.304, 6.458, 19.598], [6.53, 8.324, 19.608], [7.822, 10.092, 21.718], [3.984, 1.337, 22.215], [9.068, 8.36, 20.013], [1.319, 6.586, 23.31], [7.866, 1.339, 23.675], [10.351, 6.588, 21.916], [10.35, 3.088, 21.918], [7.55, 3.237, 19.546], [2.613, 4.837, 23.686], [1.319, 3.086, 23.31], [1.228, 8.413, 19.621], [1.211, 4.671, 19.864], [6.5, 1.36, 19.829], [7.866, 4.838, 23.673], [6.573, 3.085, 23.305], [3.728, 8.304, 20.068], [9.236, 4.837, 22.202], [2.633, 2.668, 16.447], [5.064, 1.325, 18.354], [7.646, 10.1, 19.568], [0.173, 1.336, 23.731], [9.029, 1.308, 19.985], [8.508, 6.958, 17.763], [5.427, 1.336, 23.736], [1.191, 1.075, 19.411], [8.111, 3.846, 15.322], [1.319, 10.085, 23.311], [0.172, 4.838, 23.732], [2.573, 6.59, 21.729], [3.752, 1.341, 20.09], [10.265, 8.136, 18.235], [8.929, 4.928, 20.074], [2.277, 3.025, 19.691], [10.349, 10.086, 21.919], [8.003, 6.401, 14.036], [4.495, 1.903, 16.2], [5.097, 10.086, 21.923], [6.573, 6.585, 23.304], [2.614, 1.34, 23.687], [5.426, 8.335, 23.736], [5.979, 3.264, 15.658], [9.236, 1.337, 22.203], [3.745, 10.203, 18.077], [2.571, 3.091, 21.727], [7.824, 6.59, 21.717], [7.652, 6.655, 19.626], [2.286, 4.281, 15.418], [2.614, 8.339, 23.684], [3.986, 8.336, 22.213], [6.207, 3.044, 17.935], [10.082, 1.479, 18.195], [5.426, 4.836, 23.735], [7.865, 8.338, 23.672], [9.876, 1.628, 15.788], [2.535, 9.983, 19.645], [9.37, 7.862, 13.85], [0.172, 8.335, 23.732], [5.097, 3.086, 21.923], [1.184, 8.877, 16.918], [6.573, 10.085, 23.305], [9.237, 8.336, 22.202], [6.48, 5.058, 19.471], [6.379, 10.253, 17.872], [3.746, 6.402, 18.087], [5.098, 6.585, 21.921], [3.984, 4.836, 22.214], [2.571, 10.092, 21.728], [0.471, 7.457, 14.893], [9.02, 3.162, 18.167], [4.854, 4.634, 18.534], [6.751, 6.176, 12.463], [3.665, 4.793, 20.136], [4.016, 9.716, 12.508], [8.268, 8.756, 15.25], [7.708, 10.225, 16.402], [4.979, 5.026, 16.29], [3.476, 7.936, 13.212], [6.943, 2.44, 12.448], [9.126, 4.667, 13.384], [0.953, 0.42, 12.555], [2.456, 9.152, 14.52], [0.092, 1.68, 13.755], [9.103, 10.128, 17.932], [7.415, 7.11, 16.038], [5.814, 3.281, 13.775], [10.245, 4.728, 18.56], [2.682, 0.264, 13.527], [7.598, 9.744, 11.485], [5.537, 7.555, 16.607], [1.101, 2.878, 17.737], [2.104, 1.969, 14.451], [5.033, 8.627, 18.363]]}, "structure_after_r2SCAN": {"cell_angstrom": [10.5, 10.5, 29.0], "elements": "O O O O O O Si O Si Si Si O O O O O Si Si Si O O O O O O Si Si Si O O O Si O O O O Si O O O O Si O O O O Si Si O O Si Si O O Si O O O O O Si Si Si Si O O O Si O O O Si O O Hf O O Hf O Hf O O O Hf O Hf O O O O Hf O Hf Hf Hf Hf O O O O O O Hf O O O Hf O Hf O O O O Hf O O Hf Hf O O O Hf O O Hf O Hf O O O Hf Hf O O O Hf Hf O O O O Hf O O O Mg Mg O O O Mg O Mg Mg Mg O O Mg O Mg O Mg Mg Mg O O O Mg", "tags": "101110011011010001010010011000100001011110010000100011110011111001010101211122122221221112212111211211222111121122221212211221122111221221112221111111111111111111111111", "positions_angstrom": [[7.917, 2.67, 9.954], [5.072, 6.774, 6.562], [6.523, 4.85, 9.279], [7.188, 1.334, 15.323], [7.12, 7.78, 11.204], [7.881, 7.636, 6.225], [1.552, 8.604, 6.567], [3.635, 2.899, 17.86], [4.939, 5.339, 9.474], [4.148, 9.952, 6.4], [4.869, 10.38, 11.27], [4.966, 6.858, 10.016], [2.979, 3.093, 6.469], [3.083, 3.867, 12.772], [3.766, 5.393, 8.292], [9.77, 1.144, 8.656], [4.413, 2.364, 6.7], [4.313, 6.352, 16.217], [8.202, 1.289, 9.06], [4.313, 4.554, 10.743], [1.189, 4.68, 8.051], [5.832, 3.13, 6.392], [1.255, 8.31, 11.93], [2.469, 7.542, 7.432], [9.342, 5.638, 5.503], [1.087, 6.721, 11.622], [1.895, 3.556, 13.79], [9.357, 4.074, 5.95], [6.7, 7.83, 8.416], [0.802, 9.751, 7.431], [1.093, 6.441, 10.034], [0.252, 5.694, 8.912], [4.373, 0.968, 5.852], [9.897, 6.681, 7.911], [2.63, 5.498, 5.968], [7.736, 4.55, 11.627], [3.447, 0.871, 8.854], [8.678, 1.948, 13.169], [0.507, 9.809, 9.978], [3.094, 7.021, 15.307], [0.386, 3.634, 13.294], [7.42, 2.819, 6.672], [1.883, 1.278, 8.67], [2.548, 6.26, 12.173], [0.444, 3.66, 5.862], [4.423, 2.023, 8.289], [1.805, 4.212, 6.594], [0.62, 0.262, 8.67], [5.395, 9.375, 10.123], [3.784, 10.035, 7.992], [9.432, 7.019, 6.371], [6.34, 7.835, 6.839], [6.152, 0.629, 11.897], [9.46, 4.907, 9.653], [6.13, 7.975, 9.927], [10.266, 6.241, 12.388], [8.34, 2.939, 5.264], [7.462, 1.465, 7.606], [0.745, 6.218, 17.813], [3.764, 0.771, 10.445], [3.815, 5.165, 12.17], [7.969, 4.327, 10.016], [1.827, 8.176, 15.464], [3.541, 6.37, 7.017], [8.438, 3.956, 7.348], [7.851, 10.501, 9.849], [2.795, 9.296, 5.694], [8.508, 2.118, 14.808], [5.598, 9.187, 6.274], [9.424, 9.281, 12.225], [0.24, 7.899, 5.828], [0.395, 9.645, 11.564], [7.885, 2.895, 21.351], [4.866, 6.162, 12.896], [2.318, 6.257, 19.264], [6.589, 8.147, 19.259], [7.884, 9.896, 21.352], [4.046, 1.141, 21.848], [9.12, 8.168, 19.667], [1.381, 6.39, 22.944], [7.928, 1.143, 23.308], [10.413, 6.392, 21.55], [10.412, 2.892, 21.552], [7.576, 3.078, 19.182], [2.675, 4.641, 23.32], [1.381, 2.89, 22.944], [1.255, 8.162, 19.378], [1.24, 4.476, 19.516], [6.552, 1.195, 19.48], [7.928, 4.642, 23.307], [6.635, 2.89, 22.938], [3.793, 8.125, 19.679], [9.298, 4.641, 21.836], [2.642, 2.527, 16.158], [5.099, 1.153, 18.029], [7.691, 9.918, 19.224], [0.235, 1.141, 23.364], [9.092, 1.101, 19.635], [8.553, 6.797, 17.425], [5.488, 1.14, 23.369], [1.244, 0.862, 19.035], [8.133, 3.687, 15.01], [1.381, 9.89, 22.944], [0.234, 4.642, 23.366], [2.634, 6.394, 21.362], [3.795, 1.139, 19.728], [10.309, 7.949, 17.952], [8.971, 4.737, 19.692], [2.304, 2.831, 19.357], [10.411, 9.89, 21.553], [8.079, 6.298, 13.903], [4.486, 1.77, 15.811], [5.159, 9.89, 21.556], [6.635, 6.389, 22.937], [2.676, 1.144, 23.321], [5.488, 8.139, 23.369], [5.966, 3.124, 15.322], [9.298, 1.141, 21.836], [3.812, 10.038, 17.713], [2.633, 2.895, 21.361], [7.886, 6.394, 21.351], [7.696, 6.467, 19.277], [2.257, 4.2, 15.232], [2.676, 8.143, 23.318], [4.047, 8.14, 21.847], [6.217, 2.884, 17.578], [10.112, 1.272, 17.864], [5.488, 4.64, 23.369], [7.927, 8.142, 23.306], [9.836, 1.422, 15.465], [2.563, 9.755, 19.256], [9.437, 7.774, 13.697], [0.234, 8.139, 23.366], [5.159, 2.89, 21.556], [1.368, 8.845, 16.857], [6.635, 9.889, 22.938], [9.299, 8.14, 21.836], [6.51, 4.898, 19.083], [6.426, 10.093, 17.538], [3.706, 6.207, 17.714], [5.16, 6.39, 21.555], [4.046, 4.64, 21.848], [2.633, 9.897, 21.362], [0.465, 7.478, 14.884], [9.02, 2.94, 17.806], [4.869, 4.463, 18.174], [6.771, 6.144, 12.403], [3.707, 4.602, 19.774], [4.072, 9.606, 12.436], [8.222, 8.669, 14.956], [7.73, 10.128, 16.084], [4.976, 4.881, 15.938], [3.58, 7.861, 13.271], [6.966, 2.43, 12.162], [9.116, 4.597, 13.267], [1.015, 0.385, 12.338], [2.437, 9.191, 14.402], [0.101, 1.618, 13.483], [9.143, 9.929, 17.584], [7.436, 6.998, 15.775], [5.801, 3.273, 13.446], [10.298, 4.507, 18.176], [2.716, 0.226, 13.332], [7.627, 9.771, 11.533], [5.554, 7.4, 16.3], [1.094, 2.717, 17.421], [2.066, 1.916, 14.194], [5.092, 8.482, 18.03]]}, "run_times": ["melt and quench of 2 cells with the learned potential PET-MAD, 64 runs (168 atoms): 2,048 to 5,435 s each on 4 vCPUs (AMD EPYC, Intel Xeon).", "r²SCAN relaxation, 128 runs (168 atoms): 111 to 1,016 s each on 16 vCPUs (AMD EPYC, Intel Xeon).", "HSE06 single point, 4 runs (168 atoms): 385 to 671 s each on 16 vCPUs (AMD EPYC, Intel Xeon)."]}